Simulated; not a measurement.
{"formula": "Np2H2SeS", "space_group": "P-3m1", "property": "altermagnetism and spin splitting", "method": {"name": "r²SCAN", "program": "dft", "known_error": "Its classing of a given order agreed with a second analysis for all 137 antiferromagnets in our tests, so it is as sure as the calculated order and structure."}, "notes": ["The values leave out spin–orbit coupling.", "The remaining notes are on the crystal's structure and ground state.", "A partly filled 5f shell has several states in r²SCAN, and a calculation can end in one that is up to 0.1 eV per atom above the lowest, with another gap and another ranking of the magnetic orders.", "The moments on neptunium are the spins alone, without the orbital moment, which opposes the spin and is usually as large or larger. The real moments on neptunium, and their order, may be quite different, or they may vanish.", "r²SCAN puts the filled 5f levels of neptunium too high and the empty ones too low, so the real gap may be much wider than r²SCAN's.", "The ground state's two gaps alone don't show whether spin–orbit coupling has inverted the bands.", "With spin–orbit coupling a gap in r²SCAN is usually too narrow, unless the bands are inverted, so it needn't be nearer the real one than the gap without.", "r²SCAN can choose the wrong magnetic order, or give one to a crystal that really has none."], "values": {"is_altermagnet": false, "largest_spin_moment_within_a_sphere_μB": 3.28}, "structure": {"cell": {"a": 3.946, "c": 7.704}, "sites": [["Np", "2d", "1/3", "2/3", 0.2616], ["H", "2d", "1/3", "2/3", 0.739], ["Se", "1a", 0, 0, 0], ["S", "1b", 0, 0, 0.5]], "relaxed_in": "r²SCAN", "starting_structure": "a calculated one from the Alexandria database"}, "ground_state": {"method": "r²SCAN", "program": "dft", "energy_above_hull_meV_per_atom": 0, "magnetic_order": "antiferromagnetic"}, "notes_on_the_results": {"notes": ["In the calculated order, spins are parallel out to 3.95 Å, and opposed in all of the Np–Np pairs at 4.32 Å and in none at 4.63 Å. The real crystal's pattern can be another.", "It isn't an altermagnet, since a translation takes one spin's atoms to the other's, which makes the two spins' bands the same at every k-point. None of the orders that were searched is one."]}}